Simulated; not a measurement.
{"film": "amorphous In–Ga–Zn oxide (In:Ga:Zn = 2:1:3)", "defect": "one H in an oxygen vacancy", "method": "Plane-wave PAW DFT in VASP 6.6.1, with the potentials In_d, Ga_d_GW, Zn, O and H, at 450 eV, in a periodic amorphous cell of about 72 metal atoms, made self-consistent at the one k-point (¼, ¼, ¼). Each run begins with a rough one in PBEsol, which in a charged cell gives a BRMIX warning, as it starts from neutral atoms. Every run is a single point at a structure that r²SCAN relaxed in our DFT code, in a cell that a learned potential had quenched. A defect's structure is a minimum from a search about one site. It needn't be the lowest there, nor its charge the stable one. The cell has one defect for about 100 O, and a uniform background cancels any charge. Its O are matched to the perfect film's by the least movement, which also names any vacant site, and a distance from the defect is from the nearest of that site and its H. r²SCAN and LAK are meta-GGAs, and HSE06 is a screened hybrid. A quadrupole coupling, as NMR sees it, is C_Q = eQV_zz/h, where V_zz is the largest principal value in size of the electric field gradient at the nucleus, with the atoms at rest and no spin. η is that tensor's asymmetry, from 0 to 1, and near 1 the sign of C_Q means little. Q is 2.85783 for ²H, −25.58 for ¹⁷O, 772 for ¹¹⁵In, 107 for ⁷¹Ga and 122 for ⁶⁷Zn, in mb (Pyykkö, Mol. Phys. 116, 1328, 2018), the last good to 8%. The cores are frozen, so their polarisation is left out. The atoms described are any H, any hydroxyl's O, the nearest metal to any H on metal and, where electrons are trapped, the nearby metal or pair of metals whose spheres gain most s electrons in r²SCAN. Beside an H, those must also match the metals that hold the electrons in our DFT code. If that leaves no O or no metal, the most changed one is added, which is that within 4 Å whose 1s level the defect moves most, up or down. In, Ga and Zn count as bonded to O within 2.65, 2.35 and 2.5 Å, and to H within 2.45, 2.2 and 2.25, and H to O within 1.3.", "film's_making": "The film is modelled by 7 cubic, periodic and stoichiometric cells of 162 atoms, with no surface and no hydrogen of their own. A learned potential cooled each from a melt, at 10 K/ps from 1,900 to 700 K, at no pressure. 3 more of this film's cells were dropped for beginning to crystallise. r²SCAN relaxed the cells to zero pressure, though a cube keeps a shear stress of about 1 GPa, and aged them: it put a vacancy (neutral, and +2) or a proton at each O, or a hydride beside each metal atom, relaxed, undid that and relaxed again, and kept any form that was over 0.04 eV lower with no O–O or metal–metal bond. A wider search can still find lower ones. A sputtered or ALD film isn't made so, and its structure may differ.", "known_errors": "Against PySCF's r²SCAN with all electrons in 11 small molecules, the gradients at In, Ga and Zn were on average 10 to 12% too small with the usual potentials, and 2 to 4% with semicore ones, which free the next s and p shells. With either they were about 4% too small at O, and 3% too large at H. In four cells of amorphous InGaZnO₄, semicore potentials raised In's by 10%, Ga's by 9% and Zn's by 4%. No value here is corrected for that. In five defects' cells with the usual potentials, a cutoff of 600 eV or four k-points moved an element's in r²SCAN by under 1% on average. No larger cell was tried, and no second code has repeated a film.", "lab_check": "Against seven measured couplings of Zn, Ga and O in crystalline oxides and hydroxides, r²SCAN's median miss was 20%, which misses our bar of 15%, LAK's 20% and HSE06's 18%. r²SCAN's were 20 to 26% too small at three Ga, 43% at the one Zn, and up to 17% too large at three O. With semicore potentials, which we tried afterwards, its median miss was 18%. We found none at In or H, or in a film.", "series": "Quadrupole couplings: single H atoms in oxygen vacancies in amorphous In–Ga–Zn oxide (In:Ga:Zn = 2:1:3)", "cell": {"name": "cell 3, site 151", "atoms_with_no_defect": "In24 Ga12 Zn36 O90", "side_Å": 12.69, "film's_density_g/cm³": 6.06}, "charge": "−1", "hydrogen_is": "H on metal", "metals_about_the_vacant_site_in_the_perfect_film": "In3", "atoms_within_4_Å_of_the_defect_or_described_below,_by_their_numbers_in_this_cell,_xyz_in_Å": "the vacant site: -0.10 -0.33 0.15; H 161: 0.00 0.00 0.00; In 12: -0.10 1.78 0.14; In 21: 2.17 -1.30 0.84; In 16: -0.25 -1.87 -1.94; O 110: 0.62 -2.81 -0.19; Ga 28: -2.38 -0.21 1.49; O 86: -2.17 1.58 0.92; O 141: 0.33 1.81 -2.26; O 147: -1.83 -2.04 1.84; O 77: 2.10 0.50 2.06; Ga 25: -0.94 -3.26 0.75; O 115: -3.23 -0.50 -0.18; O 127: -1.25 0.23 3.12; O 78: 1.59 -1.08 -2.60; O 152: 1.18 -2.23 2.53; O 148: -1.84 -2.99 -0.89; O 130: 0.00 2.54 2.22; Zn 52: -0.42 -1.65 3.26; Zn 56: 0.64 0.97 3.26; O 79: -1.55 -0.69 -3.03; O 158: 1.77 3.02 -0.04; In 1: 2.03 0.88 -2.96; Zn 60: -1.15 1.14 -3.39; Zn 48: -3.49 1.39 -0.57; O 90: -0.79 3.68 -0.67; Zn 68: 3.98 -0.58 -0.98", "about_this_form": ["This form is a minimum in r²SCAN, but not in HSE06. Relaxing it in HSE06 in our DFT code led to another structure, with a move of 0.6 Å. All values here, HSE06's included, are at r²SCAN's structure.", "In r²SCAN this form's highest filled level lies over the conduction edge or within 0.3 eV of it, so in a larger cell the band may take its electrons.", "Its H is bonded as at charge +1, and metals nearby trap the two further electrons. Except in Ga-rich films with no In, such forms nearly always lie over their site's form at +1 in HSE06, even with the Fermi level at the conduction edge."], "nuclei": [{"nucleus": "²H of atom 161", "is": "an H on metal", "neighbours_(and_how_many_O_each_metal_has)": "In at 1.79 Å (5 O); nearest O at 2.84 and 2.88 Å", "C_Q_MHz": {"r²SCAN": 0.051, "LAK": 0.053, "HSE06": 0.051}, "η": {"r²SCAN": 0.02, "LAK": 0.01, "HSE06": 0.02}}, {"nucleus": "¹⁷O of atom 152", "is": "the most changed O within 4 Å", "neighbours_(and_how_many_O_each_metal_has)": "Zn at 1.85 Å (4 O), Zn at 1.94 Å (5 O), In at 2.16 Å (4 O)", "from_the_defect_Å": 3.3, "in_the_perfect_film": "Zn at 1.86 Å (4 O), Zn at 1.90 Å (4 O), In at 2.09 Å (5 O)", "moved_from_there_Å": 0.3, "in_the_perfect_film_in_r²SCAN": {"C_Q_MHz": 3.76, "η": 0.56}, "C_Q_MHz": {"r²SCAN": 4.08, "LAK": 3.79, "HSE06": 4.26}, "η": {"r²SCAN": 0.74, "LAK": 0.78, "HSE06": 0.74}}, {"nucleus": "¹¹⁵In of atom 12", "is": "the nearest metal to an H on metal", "neighbours": "O at 2.18, 2.22, 2.22, 2.25 and 2.44 Å; H at 1.79 Å; nearest metal Zn at 3.00 Å", "from_the_defect_Å": 1.79, "in_the_perfect_film": "O at 2.10, 2.19, 2.21, 2.22, 2.25 and 2.37 Å; nearest metal Zn at 3.00 Å", "moved_from_there_Å": 0.04, "in_the_perfect_film_in_r²SCAN": {"C_Q_MHz": 190, "η": 0.93}, "C_Q_MHz": {"r²SCAN": -310, "LAK": -307, "HSE06": -323}, "η": {"r²SCAN": 0.54, "LAK": 0.53, "HSE06": 0.54}}, {"nucleus": "¹¹⁵In of atom 21", "is": "a metal with a share of the trapped electrons", "neighbours": "O at 2.16, 2.18, 2.23 and 2.39 Å; nearest metal Zn at 2.67 Å", "from_the_defect_Å": 2.56, "in_the_perfect_film": "O at 2.09, 2.12, 2.12, 2.16 and 2.22 Å; nearest metal Zn at 3.14 Å", "moved_from_there_Å": 0.59, "s_electrons_gained_in_r²SCAN": 0.15, "in_the_perfect_film_in_r²SCAN": {"C_Q_MHz": 69, "η": 0.24}, "C_Q_MHz": {"r²SCAN": -306, "LAK": -316, "HSE06": -335}, "η": {"r²SCAN": 0.37, "LAK": 0.35, "HSE06": 0.35}}, {"nucleus": "⁶⁷Zn of atom 68", "is": "a metal with a share of the trapped electrons", "neighbours": "O at 2.01, 2.04 and 2.14 Å; nearest metal In at 2.67 Å", "from_the_defect_Å": 4.14, "in_the_perfect_film": "O at 1.94, 1.95, 2.01 and 2.14 Å; nearest metal Zn at 2.74 Å", "moved_from_there_Å": 0.28, "s_electrons_gained_in_r²SCAN": 0.07, "in_the_perfect_film_in_r²SCAN": {"C_Q_MHz": -20.9, "η": 0.85}, "C_Q_MHz": {"r²SCAN": 12.2, "LAK": 13.0, "HSE06": 13.2}, "η": {"r²SCAN": 0.88, "LAK": 0.97, "HSE06": 0.99}}], "other_atoms_within_4_Å": {"columns": "the atom (and its neighbours), its distance from the defect in Å, C_Q in MHz in the perfect film in r²SCAN, the same here in r²SCAN, LAK and HSE06, and η here in r²SCAN", "rows": ["In 16 (5 O, was 6 O) 2.60 196 280 279 296 0.43", "O 110 (In3Ga) 2.60 3.53 2.64 2.56 2.63 0.81", "Ga 28 (5 O) 2.65 22.1 18.4 18.4 19.0 0.37", "O 86 (In2GaZn) 2.84 1.09 1.27 1.26 1.31 0.93", "O 141 (In3Zn) 2.92 2.19 2.86 2.65 3.00 0.35", "O 147 (InGa2Zn) 2.96 -1.83 -2.29 -2.15 -2.43 0.32", "O 77 (In2Zn) 2.99 4.93 5.15 4.81 5.29 0.25", "Ga 25 (4 O) 3.11 -21.9 20.0 20.1 20.6 0.91", "O 115 (Ga2Zn) 3.15 5.02 4.72 4.38 4.92 0.27", "O 127 (GaZn3) 3.24 1.39 -1.29 -1.22 -1.30 0.86", "O 78 (In2Zn) 3.24 2.51 4.22 3.99 4.52 0.58", "O 148 (InGa2) 3.34 3.68 3.91 3.72 4.05 0.28", "O 130 (In2Zn2) 3.37 -1.73 -1.90 -1.78 -2.05 0.23", "Zn 52 (4 O) 3.40 25.1 -25.9 -26.3 -27.4 0.89", "Zn 56 (4 O) 3.45 21.0 24.9 25.4 25.5 0.38", "O 79 (In2Zn) 3.47 4.95 5.26 4.79 5.56 0.71", "O 158 (In2Zn2) 3.50 1.87 1.67 1.53 1.80 0.56", "In 1 (4 O) 3.70 -153 84 84 90 0.59", "Zn 60 (4 O) 3.76 12.7 15.0 15.1 15.2 0.53", "Zn 48 (4 O) 3.80 -17.4 -17.8 -18.0 -18.5 0.68", "O 90 (In2GaZn) 3.82 1.70 1.83 1.79 1.80 0.84"]}, "run_times": ["r²SCAN ground state, with core levels and field gradients, in VASP, 2 runs (162 atoms): 582 to 637 s each on 16 vCPUs (AMD EPYC, Intel Xeon).", "LAK ground state, with core levels and field gradients, in VASP (162 atoms): 504 s on 16 vCPUs (Intel Xeon).", "HSE06 ground state, with core levels and field gradients, in VASP (162 atoms): 2,209 s on 16 vCPUs (AMD EPYC)."]}